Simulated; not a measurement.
{"fragment": "Ta(CH3NCH2)(N(CH3)2)", "formula": "TaC4H11N2", "face": "ε-TaN(10-11)", "about": "Part of a network of reactions for the thermal atomic layer deposition of TaN on itself. The slab was cut from the crystal at rev-vdW-DF2's lattice (a = 5.210, c = 2.913 Å), and is 9.2 Å thick, with its lowest 58% of atoms held and N outermost. In rev-vdW-DF2 it had the lowest surface energy of 12 endings with the film's own formula, of 4 low-index faces that aren't polar, each in its smallest cell. In rev-vdW-DF2's tests of this slab with Cl, CO and an adatom, a finer k-mesh than the energies' moved an energy of adsorption by up to 0.02 eV (0.7%), a wider cell (where the site was the same) by 0.006 eV (0.3%), and more held layers by 0.03 eV (1.1%), where the percentages are of those energies' mean size. Vibrations are taken on a rigid slab, so by the reduced mass the stretch of a bond to one of its N, other than H's, can be a quarter or more too low. The film is taken to be this form of the crystal, though it may grow in another, or be amorphous.", "method": "Plane-wave PAW DFT. rev-vdW-DF2 made the structures and vibrations, from starts that learned potentials proposed, and r²SCAN+rVV10, optB88-vdW and RPBE are single points on those structures. optB88-vdW is close kin to rev-vdW-DF2, so their agreement shows little, and RPBE has no dispersion, so it binds large fragments too weakly. A star marks what is adsorbed. Each fragment is alone in its cell on a clean face, where a film that grows is crowded and rough. Energies are electronic, with no zero-point energy unless they say so. The slab is Ta48N48, with its lowest 56 atoms held, in a cell of 1.12 nm² by 27.5 Å, with a dipole correction. Its k-mesh is 2×2 shifted for structures and 3×3 shifted for energies, which are extrapolated from a Gaussian smearing of 0.2 eV. Each energy had a search for lower electronic states. rev-vdW-DF2's also tested for a magnet, and the other methods have spin only where it found one. Free molecules and solids were relaxed in rev-vdW-DF2 too, in cells and meshes of their own, and each method has one cutoff for them and the slab. Atoms count as bonded within 1.22 times the sum of their covalent radii plus 0.1 Å, and hollows of different stacking aren't told apart. Wavenumbers are with the slab held still, so by the reduced mass the stretch of a bond to one of its atoms is too low, by up to about half where that atom is much the lighter.", "search": "The learned potential PET-MAD relaxed 112 starts, which were made by docking it at random sites. It then tried 96 changes to the lowest. Another learned potential relaxed 144 more starts. DFT relaxed 5 of the proposed structures.", "known_errors": ["Against 9 binding energies of H, O and small molecules on Ru, Rh and Ir, derived from measurements, the mean absolute error was 0.33 eV (29% of the mean size) in rev-vdW-DF2, 0.49 (43%) in r²SCAN+rVV10, 0.33 (29%) in optB88-vdW and 0.29 (25%) in RPBE. In rev-vdW-DF2, all of them were too strong. RPBE's error is mostly that of NH₃ and two alkanes, which it binds too weakly or not at all. In rev-vdW-DF2, 7 differences between them of over 0.2 eV (0.61 on average) were 25% off, and 100% had the right sign. So rev-vdW-DF2 missed our pass mark (0.2 eV and 25%, with differences under 50% off and 85% right in sign). Trends between faces are barely tested. No measured case had a halogen, a precursor or a large ligand, or was on Mo or a compound.", "In all 26 whole reactions that were checked against tabulated enthalpies (of metal halides, carbonyls and RuO₄), all four methods put the way from the gaseous precursor to the film too far uphill, by a mean 1.6 to 1.9 eV a molecule (47% to 57% of the mean size). Their spread doesn't show this error, and how it's shared among the steps is unknown.", "A random 75 early fragments were searched again, about three times as hard and from another seed. In rev-vdW-DF2 that found a state over 0.1 eV lower (3% of a mean formation energy) in 6 of them, by at most 0.8 eV. The larger ones among them had had about 50 to 65 starts on PET-MAD, where later ones have 112."], "first_starts_that_became_something_else_on_PET-MAD": {"Ta(N(CH3)2)* + CH3NCH2*": 2}, "formation_energy_eV": {"reaction": "Ta(solid) + 4 CH4(g) + 2 NH3(g) → Ta(CH3NCH2)(N(CH3)2)* + 5.5 H2(g)", "rev-vdW-DF2": 1.17, "r²SCAN+rVV10": 1.45, "optB88-vdW": 0.9, "RPBE": 3.5, "range": "2.60 eV, 148% of their mean size (0.55 eV without RPBE)", "signs": "agree"}, "in_rev-vdW-DF2": {"bonded": "Ta to 1 N and 4 Ta; C to 1 Ta; N to 1 Ta (×2)", "bonds_to_the_slab_Å": {"Ta1–N(s)": [2.31], "Ta1–Ta(s)": [2.77, 2.85, 2.98, 3.03], "C2–Ta(s)": [2.66], "N5–Ta(s)": [2.19], "N14–Ta(s)": [2.26]}, "own_bonds_Å": {"Ta1–C2": 2.18, "Ta1–N5": 2.15, "C2–N5": 1.45, "N5–C6": 1.47, "Ta1–N14": 2.15, "C10–N14": 1.48, "N14–C15": 1.48}, "bader_charge_e": -0.4, "bader_charges_e": {"Ta1": 1.1, "C2": -0.1, "N5": -1.19, "C6": 0.33, "C10": 0.29, "N14": -1.2, "C15": 0.29}, "work_function_eV": {"clean": 4.28, "with_it": 3.32}, "d_band_centre_of_the_bonded_atoms_when_clean_eV": 0.9, "largest_move_of_a_slab_atom_Å": 0.21, "wavenumbers_cm-1": "70 86 92 96 132 133 162 168 198 224 243 247 263 267 319 399 407 433 484 496 587 873 892 1014 1018 1039 1064 1093 1096 1125 1141 1170 1201 1378 1384 1399 1409 1412 1422 1431 1440 1441 1450 2816 2875 2880 2882 2885 2928 2937 2948 2959 2995 3016", "poses_and_their_eV_above_it_on_the_structures_mesh": [["Ta to 1 N and 4 Ta; C to 1 Ta; N to 1 Ta (×2)", 0.0], ["Ta to 2 N and 4 Ta; C to 2 Ta; N to 1 Ta", 0.16], ["Ta to 1 N and 4 Ta; C to 1 Ta; N to 1 Ta (×2)", 0.26], ["Ta to 2 N and 4 Ta; N to 1 Ta", 0.35]], "structure_Å": "Ta1 0.00 0.00 1.16; C2 -1.85 -1.03 1.68; H3 -2.82 -1.36 1.28; H4 -2.00 -0.67 2.72; N5 -0.75 -1.98 1.57; C6 -0.40 -2.79 2.74; H7 -1.13 -3.61 2.87; H8 -0.39 -2.18 3.66; H9 0.59 -3.23 2.60; C10 1.04 2.37 2.61; H11 1.25 3.45 2.62; H12 0.87 2.03 3.65; H13 1.95 1.88 2.22; N14 -0.13 2.06 1.77; C15 -1.37 2.54 2.42; H16 -1.50 2.08 3.42; H17 -1.32 3.64 2.57; H18 -2.25 2.30 1.81; Ta(s) 1.24 0.10 -1.31; Ta(s) -2.12 0.07 -0.73; Ta(s) -0.05 2.58 -0.43; Ta(s) -0.12 -2.49 -0.46; N(s) 1.54 -1.39 0.14"}, "run_times": ["a search for a fragment's poses with the learned potential PET-MAD (114 atoms): 1,380 s on 16 vCPUs (Intel Xeon).", "relaxations with a learned potential, and not DFT (114 atoms): 15 s on one shared H100.", "rev-vdW-DF2 relaxation of a slab, 6 runs (96 to 114 atoms): 72 to 1,775 s each on 16 vCPUs (AMD EPYC, Intel Xeon).", "rev-vdW-DF2 single point on a slab, with a search for lower electronic states, 3 runs (96 to 114 atoms): 88 to 1,698 s each on 16 vCPUs (AMD EPYC, Intel Xeon).", "r²SCAN+rVV10 single point on a slab, with a search for lower electronic states, 2 runs (96 to 114 atoms): 280 to 736 s each on 16 vCPUs (AMD EPYC).", "optB88-vdW single point on a slab, with a search for lower electronic states, 2 runs (96 to 114 atoms): 127 to 203 s each on 16 vCPUs (Intel Xeon).", "RPBE single point on a slab, with a search for lower electronic states, 2 runs (96 to 114 atoms): 103 to 266 s each on 16 vCPUs (Intel Xeon).", "rev-vdW-DF2 force constants of an adsorbate by finite differences in the DFT code, 3 runs (114 atoms): 968 to 1,451 s each on 16 vCPUs (AMD EPYC)."]}